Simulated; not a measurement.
{"formula": "La2WO6", "space_group": "Pmn2_1", "property": "point defect", "of": {"defect": "O vacancy", "site": ["O", "2a", 0, 0.0077, 0.5414]}, "method": {"name": "HSE06 supercell at one k-point, with the atoms held where r²SCAN left them after a search in PBEsol, and corrected for its size", "program": "VASP 6.6.1, with our DFT code for the band gap and the permittivities, and pydefect 0.10.1 for the correction", "known_error": "Seven anion vacancies' levels were 0.5 eV from measured ones on average."}, "notes": ["In such a compound of W, HSE06's gap may be too wide as well as too narrow, and the levels' depths err with it.", "The remaining notes are on the crystal's structure and ground state.", "A real form can lie above another if it is made at high pressure or temperature. DFT can also misrank two forms, as r²SCAN puts rutile above anatase, and hcp Co above bcc.", "In a wide-gap oxide of Ti, V, Nb, Ta, Mo or W, the gap in r²SCAN is typically 0 to 15% below the measured edge of absorption, by our tests."], "caution": "Some of these results are doubtful; see the notes after them.", "values": {"host_band_gap_eV": 4.34, "stable_charges": [2, 1, 0], "further_charges_may_be_stable": true, "transition_levels": [{"charges": "+2/+1", "above_valence_band_eV": 3.54, "below_conduction_band_eV": 0.8}, {"charges": "+1/0", "above_valence_band_eV": null, "below_conduction_band_eV": null}]}, "structure": {"cell": {"a": 16.578, "b": 8.89, "c": 5.529}, "sites": [["La", "2a", 0, 0.0371, 0], ["La", "2a", 0, 0.7106, 0.4158], ["La", "4b", 0.1598, 0.0059, 0.5065], ["La", "4b", 0.1811, 0.3411, 0.0371], ["W", "2a", 0, 0.2492, 0.5205], ["W", "4b", 0.1682, 0.7299, 0.989], ["O", "2a", 0, 0.0077, 0.5414], ["O", "2a", 0, 0.4482, 0.5373], ["O", "4b", 0.0794, 0.2117, 0.2743], ["O", "4b", 0.0837, 0.2139, 0.7565], ["O", "4b", 0.0957, 0.874, 0.17], ["O", "4b", 0.0996, 0.7709, 0.7283], ["O", "4b", 0.1108, 0.5828, 0.1494], ["O", "4b", 0.2296, 0.572, 0.8593], ["O", "4b", 0.2416, 0.798, 0.231], ["O", "4b", 0.2449, 0.8608, 0.7701]], "relaxed_in": "r²SCAN", "starting_structure": "a measured one from the Crystallography Open Database"}, "ground_state": {"method": "r²SCAN", "program": "our DFT code", "energy_above_hull_meV_per_atom": 7, "magnetic_order": "none"}, "notes_on_the_results": {"notes": ["Charges from +2 to 0 were calculated, in a supercell of 108 atoms whose images lie 10.5 Å apart. There, at one mean-value k-point, away from Γ, VASP relaxed seven defect structures with PBEsol, and then, with r²SCAN, the best at each charge that the defect held. A relaxation stops, often at its first step in the second functional, once it is predicted to gain under 4 meV more in the first or 8 meV in the second, and that gain is counted. One that runs out of steps may have up to 50 meV left. The size correction (after Kumagai and Oba) uses a static permittivity of 18 to 25 by axis. Of three sites it is on the one that is lowest at a charge of +2, by 0.92 and 1.40 eV in PBEsol. Its other charges were started only there, and on another site its levels may differ. Of the ten sites that O has, only three were calculated.", "VASP then ran HSE06 on two of the defect's structures and on the perfect cell, with the atoms held. Those are the states that were stable in r²SCAN or might become so, and the hybrid hasn't tested any other charge. The valence-band top is the perfect cell's highest level, moved by r²SCAN's step from its k-point to the true top, and the gap of 4.3 eV is HSE06's by our DFT code. These values leave out spin–orbit coupling, which narrows the ground state's gap by 0.04 eV.", "As the Fermi level rises through the gap, the defect's charge goes from +2 to +1, then 0. (+2/+1) lies 3.54 eV above the valence-band top and 0.80 eV below the conduction-band bottom. (+1/0) isn't settled: at a charge of 0, a further electron may well be held like the one before it, but this method can't show by how much. It isn't known whether the defect can turn negative.", "Counting from the valence-band top, the study from r²SCAN's energies, in the same gap, has (+2/+1) at 3.25 eV; (+1/0) not settled. That study's energy at a charge of +1 isn't plain r²SCAN's, whose self-interaction tends to spread a carrier. The trapped electron's energy is taken from its orbital, as calculated in the same structure without that carrier.", "At a charge of +2, its nearest W (at first 2.15 Å away) moves by under 0.05 Å on average, its nearest La (at first 2.55 Å away) moves about 0.2 Å outwards, and its 2 nearest O (at first 2.59 Å away) move about 0.35 Å inwards. At a charge of +1, with one unpaired electron and 84% of the atoms' spin on one W, its nearest W (at first 2.15 Å away) moves about 0.1 Å outwards, its nearest La (at first 2.55 Å away) moves about 0.15 Å outwards, and its 2 nearest O (at first 2.59 Å away) move about 0.3 Å inwards.", "With self-interaction taken out, the study in r²SCAN traps an electron 1.09 eV from the conduction-band bottom, at a charge of +1. Methods can differ by half an eV or more on such a carrier, even on one structure.", "The remaining notes are on the crystal's structure and ground state.", "The crystal lies 7 meV per atom above another structure of this formula, one from the Materials Project in space group P2_12_12_1."]}, "run_times": {"this_property": ["Our DFT code, r²SCAN single point (54 atoms, 12 k-points): 43 s on 4 vCPUs (AMD EPYC).", "Our DFT code, HSE06 single point with band energies (54 atoms, 8 k-points, bands at 2 k-points): 6.3 min on 32 vCPUs (AMD EPYC).", "Our DFT code, r²SCAN single point with band energies (54 atoms, 30 k-points, bands at 4 k-points): 30 s on 16 vCPUs (AMD EPYC).", "Our DFT code, r²SCAN DFPT Γ-point phonons, permittivity and Born charges with their ground state (54 atoms, 12 k-points, further k-points of its own for the field's response): 8.0 min on 16 vCPUs (AMD EPYC).", "pydefect, finite-size charge corrections, 11 runs: 2 to 5 s each on 4 vCPUs, summing to 28 s.", "Its runs, timed or not, include those on the perfect crystal, and the semilocal search for the defect's structures."]}}